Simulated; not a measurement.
{"formula": "ZnHfF6", "space_group": "R-3", "property": "elastic stiffness", "method": {"name": "r²SCAN, from the stresses under strains of about 1% with the atoms relaxed, at 0 K", "program": "dft", "known_error": "In our tests of r²SCAN on semiconductors and insulators without moments, the bulk modulus was typically 6% from the measured one (167 crystals), and the shear modulus 4%, mostly too high (57)."}, "notes": ["The constants are the independent ones, in Voigt's notation, with x along a and y in the plane of a and b.", "The first three moduli are a polycrystal's, as Hill's means of Reuss's and Voigt's bounds, and they give the sound speeds and the Debye temperature. The hydrostatic bulk modulus is a single crystal's, in the limit of zero pressure. The minimum conductivity is Cahill's estimate of what vibrations alone would carry in the same solid fully disordered, at high temperature, and isn't the crystal's.", "An elastically stable crystal can still have unstable vibrations.", "The values leave out spin–orbit coupling.", "The remaining notes are on the crystal's structure and ground state.", "The gap of a halide in r²SCAN is typically 25 to 35% too narrow, by our tests."], "caution": "Some of these results are doubtful; see the notes after them.", "structure": {"cell": {"a": 5.357, "c": 13.991}, "sites": [["Zn", "3a", 0, 0, 0], ["Hf", "3b", 0, 0, 0.5], ["F", "18f", 0.0008, 0.3999, 0.2495]], "relaxed_in": "r²SCAN", "starting_structure": "a calculated one, made by putting other elements into a structure from the Materials Project or the Crystallography Open Database and relaxing it with the learned potential PET-OMat"}, "values": {"bulk_modulus_GPa": 13.5, "shear_modulus_GPa": 23.6, "young_modulus_GPa": 44.7, "poisson_ratio": -0.05, "elastically_stable": true, "elastic_constants_GPa": {"C11": 39.3, "C12": -20.7, "C13": 14.0, "C33": 70.6, "C44": 35.3, "C14": -16.4, "C15": -0.4}, "density_g_per_cm3": 5.13, "hydrostatic_bulk_modulus_GPa": 8.9, "bulk_modulus_bounds_GPa": [8.9, 18.2], "shear_modulus_bounds_GPa": [17.6, 29.6], "universal_anisotropy_index": 4.5, "bulk_over_shear_modulus": 0.57, "young_moduli_along_x_y_z_GPa": [20.2, 20.2, 49.5], "linear_compressibilities_along_x_y_z_per_TPa": [61.4, 61.4, -10.2], "longitudinal_sound_speed_km_per_s": 2.96, "transverse_sound_speed_km_per_s": 2.14, "mean_sound_speed_km_per_s": 2.32, "debye_temperature_K": 283, "minimum_lattice_thermal_conductivity_W_per_m_K": 0.68}, "ground_state": {"method": "r²SCAN", "program": "dft", "energy_above_hull_meV_per_atom": 10, "magnetic_order": "none"}, "notes_on_the_results": {"notes": ["The crystal is so anisotropic that its polycrystal's moduli are only a rough guide."]}, "run_times": {"this_property": ["r²SCAN relaxation in a fixed cell for the elastic constants, 4 runs (8 atoms, 196 k-points, 4 steps): 11 to 14 s each on 16 vCPUs (AMD EPYC), summing to 52 s.", "r²SCAN relaxation in a fixed cell for the elastic constants (8 atoms, 196 k-points, 1 step): 7 s on 4 vCPUs (AMD EPYC).", "Together these used 14 vCPU-minutes."]}}